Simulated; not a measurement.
{"formula": "C9H15NO7", "space_group": "P2_1", "property": "effective masses", "method": {"name": "r²SCAN+rVV10 without spin–orbit coupling or phonons, as the bare bands' conductivity masses, averaged over each edge's carriers at 300 K", "program": "The DFT code and BoltzTraP2 26.3.1"}, "notes": ["A carrier's mass is the harmonic mean over directions.", "The distance to the next band is the least at one k-point, among the states within 0.1 eV of the edge.", "A density-of-states mass gives the effective density of states at 300 K, and can lie under the conductivity mass where a band isn't parabolic.", "Coordinates of k are in the reciprocal axes of the conventional cell.", "The remaining notes are on the crystal's structure and ground state.", "In a crystal of molecules, the gap in r²SCAN+rVV10 was typically 35 to 45% narrower than by G₀W₀ in our tests."], "values": {"electron_mass_mₑ": 3.0, "electron_masses_by_direction_mₑ": {"along a": 1.8, "along b": 2.5, "normal to the ab plane": 40}, "electron_density_of_states_mass_mₑ": 3.2, "effective_density_of_conduction_states_at_300_K_per_cm3": 1.4e+20, "conduction_bottom_at": "zone-boundary point k = (0, 0, 0.5)", "distance_to_the_next_conduction_band_eV": 0.19, "hole_mass_mₑ": 5.6, "hole_masses_by_direction_mₑ": {"at 2° from a": 3.6, "along b": 5.6, "at 2° from the normal to the ab plane": 13}, "hole_density_of_states_mass_mₑ": 4.4, "effective_density_of_valence_states_at_300_K_per_cm3": 2.3e+20, "valence_top_at": "Γ", "distance_to_the_next_valence_band_eV": 0.14}, "structure": {"cell": {"a": 8.514, "b": 5.897, "c": 10.701, "beta": 94.97}, "sites": [["C", "2a", 0.0604, 0, 0.2885], ["C", "2a", 0.1419, 0.0541, 0.169], ["C", "2a", 0.1666, 0.2361, 0.4722], ["C", "2a", 0.1661, 0.0304, 0.4073], ["C", "2a", 0.2206, 0.287, 0.1782], ["C", "2a", 0.266, 0.2705, 0.5801], ["C", "2a", 0.2687, 0.8596, 0.454], ["C", "2a", 0.3666, 0.0977, 0.6258], ["C", "2a", 0.369, 0.8915, 0.5622], ["H", "2a", 0.0411, 0.6129, 0.71], ["H", "2a", 0.0144, 0.8271, 0.2799], ["H", "2a", 0.0532, 0.9232, 0.8336], ["H", "2a", 0.0554, 0.0495, 0.0875], ["H", "2a", 0.0866, 0.3703, 0.4381], ["H", "2a", 0.2185, 0.7168, 0.1562], ["H", "2a", 0.2668, 0.4297, 0.6307], ["H", "2a", 0.2694, 0.6429, 0.8753], ["H", "2a", 0.2694, 0.6968, 0.4064], ["H", "2a", 0.3074, 0.1555, 0.8557], ["H", "2a", 0.3055, 0.8975, 0.0621], ["H", "2a", 0.3598, 0.8967, 0.2126], ["H", "2a", 0.4478, 0.7572, 0.5979], ["H", "2a", 0.4768, 0.2251, 0.0674], ["H", "2a", 0.4754, 0.5049, 0.2399], ["O", "2a", 0.1319, 0.4582, 0.1765], ["O", "2a", 0.1703, 0.9006, 0.8441], ["O", "2a", 0.219, 0.1134, 0.904], ["O", "2a", 0.3479, 0.5272, 0.9028], ["O", "2a", 0.3683, 0.2916, 0.1922], ["O", "2a", 0.4492, 0.6621, 0.9891], ["O", "2a", 0.4573, 0.1385, 0.7343], ["N", "2a", 0.2633, 0.8812, 0.1488]], "relaxed_in": "r²SCAN+rVV10", "starting_structure": "a measured one from the Crystallography Open Database"}, "ground_state": {"method": "r²SCAN+rVV10", "program": "dft", "energy_above_hull_meV_per_atom": 324, "magnetic_order": "none"}, "notes_on_the_results": {"on_the_method": {"known_error": "We have no test on crystals of molecules or on bands as narrow as its electrons' and holes', whose masses depend strongly on the functional, and whose real carriers often hop as small polarons."}}, "run_times": {"this_property": ["r²SCAN+rVV10 single point with band energies, 5 runs (64 atoms, 18 k-points): from 13 s (bands at 33 k-points) to 3.4 min (bands at 320 k-points) on 16 vCPUs, summing to 7.5 min.", "BoltzTraP2, band interpolation and Boltzmann transport (64 atoms, 6 bands, 310 irreducible k-points): 4 s on 4 vCPUs (AMD EPYC).", "Together these used 2.0 vCPU-hours."]}}